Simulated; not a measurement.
{"formula": "LiInNpBr6", "space_group": "P-31c", "property": "orbital make-up of the electronic states", "method": {"name": "r²SCAN+U (U = 1 eV on Np), with Löwdin's projections of the states", "program": "dft", "known_error": "We haven't tested it with a U on an f shell, and without a U another choice of orbitals often changes a share by 10 to 60% of itself, and typically moves a centre by 0.1 eV, or by 0.3 for an early metal's d and 0.7 for a metal's p."}, "notes": ["The DFT code projects the states on free atoms' orbitals, made orthogonal by Löwdin's method, and our own script averages over energy, so counts and shares are approximate.", "A shell's centre is the mean energy of the middle 80% of its filled states, over all its element's atoms, and its marks are the means around their 10% and 90% points. Its count includes its share of the bonds, so a formally empty shell has one too.", "Energies are from the valence-band top, and states are counted down to −12 eV, or −17 for In 5s, In 5p, Np 6d and Br 4p. A shell may have gaps between its marks, so its centre is a mean and needn't be a level. Weight in a distant band can pull a mark far out, and the centre too.", "The U lowers the filled states of the shell that it acts on and raises the empty ones, so these figures depend on its size.", "In reality the 5f states of Np are much changed by spin–orbit coupling and by correlation, which are left out, so their figures are only a rough guide.", "The shares of the highest filled and the lowest empty state are means over any states that are degenerate with them. Those within 0.3 eV can differ, since a flatter band nearby can outweigh that state.", "The rest of the states lies in shells that aren't named, such as most elements' outer s, or in no orbital, as between the atoms. Most metals' empty p shells aren't projected on, so their neighbours' counts and shares take in part of that weight.", "The d shell of Np is wide enough to take in part of the neighbours' states, so its weight in the filled states can be too high.", "These states are calculated without spin–orbit coupling, which would split Br 4p and In 5p.", "The remaining notes are on the crystal's structure and ground state.", "The ground state's moments on neptunium are the spins alone, without the orbital moments that spin–orbit coupling brings. The real moments on neptunium, and their order, may be quite different, or they may vanish.", "r²SCAN+U can choose the wrong magnetic order, or give one to a crystal that really has none."], "caution": "The crystal's structure or ground state is in some doubt; see the notes after the results.", "structure": {"cell": {"a": 7.126, "c": 14.248}, "sites": [["Li", "2c", "1/3", "2/3", 0.25], ["In", "2b", 0, 0, 0], ["Np", "2d", "2/3", "1/3", 0.25], ["Br", "12i", -0.001, 0.3628, 0.6386]], "relaxed_in": "r²SCAN+U (U = 1 eV on Np)", "starting_structure": "a calculated one from the Alexandria database"}, "values": {"filled_shells": {"In 5s": {"electrons_per_atom": 1.9, "centre_eV": -2.21, "lower_mark_eV": -4.3, "upper_mark_eV": -0.2}, "In 5p": {"electrons_per_atom": 0.8, "centre_eV": null, "lower_mark_eV": null, "upper_mark_eV": -1.8}, "Np 6d": {"electrons_per_atom": 2.2, "centre_eV": null, "lower_mark_eV": null, "upper_mark_eV": -2.0}, "Np 5f": {"electrons_per_atom": 3.8, "centre_eV": -1.89, "lower_mark_eV": -2.6, "upper_mark_eV": -1.2}, "Br 4p": {"electrons_per_atom": 5.3, "centre_eV": -2.31, "lower_mark_eV": -3.5, "upper_mark_eV": -1.3}}, "shares_within_0.3_eV_of_the_valence_band_top_percent": {"Br 4p": 45, "In 5s": 42, "Np 5f": 8, "Np 6d": 2, "the rest": 3}, "shares_within_0.3_eV_of_the_conduction_band_bottom_percent": {"Np 5f": 82, "Br 4p": 15, "In 5s": 1, "In 5p": 1, "the rest": 1}, "shares_of_the_highest_filled_state_percent": {"Br 4p": 44, "In 5s": 40, "Np 5f": 14, "the rest": 2}, "shares_of_the_lowest_empty_state_percent": {"Np 5f": 86, "Br 4p": 11, "In 5p": 1, "the rest": 2}}, "ground_state": {"method": "r²SCAN+U", "program": "dft", "energy_above_hull_meV_per_atom": 114, "magnetic_order": "antiferromagnetic", "kind_of_order_is_decided_in_this_method": false}, "notes_on_the_results": {"notes": ["Part of In 5p lies far down, among the s bands, which pull its lower mark down to −14.4 eV, and can pull its centre too, which comes out at −4.59 eV, so neither is given as a value.", "Part of Np 6d lies far down, among the s bands, which pull its lower mark down to −14.5 eV, and can pull its centre too, which comes out at −4.55 eV, so neither is given as a value.", "The remaining notes are on the crystal's structure and ground state.", "The magnetic order is undecided, since the lowest states are too close to rank with confidence. The spins lie 7.1 Å or more apart and hardly couple, so they would be paramagnetic at all but the lowest temperatures.", "The gap depends on the order: in r²SCAN+U and on the same k-points, another state, with a net moment of 3.0 μB per formula unit, has a gap that is 0.07 eV narrower.", "The electrons with a U may settle in several states, and this is the lowest that a search found in this cell."]}, "run_times": {"this_property": ["r²SCAN+U single point with density of states (18 atoms, 48 k-points, 324-point k-mesh for the density of states, spin-polarised): 2.1 min on 16 vCPUs (Intel Xeon)."]}}